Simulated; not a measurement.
{"formula": "C30H24N4", "space_group": "P-1", "property": "Bader charges", "method": {"name": "r²SCAN+rVV10, with Bader's analysis of the density", "program": "our DFT code", "known_error": "In our tests on over 100 crystals, our DFT code's and VASP's mean charges of an element differed by 0.01 e in the median, and by about 0.3 e at most, in perchlorates, where our DFT code's match a calculation with all the electrons."}, "notes": ["Sites are numbered by element in the order of the structure's list, and are given only where an element's atoms differ by 0.05 e or more.", "A Bader charge is not an oxidation state: in a salt it's usually smaller, and in an alloy it also counts how the atoms share the space.", "Our own script averages the atoms' charges, and gives any maximum of the density on a bond between two like atoms of a non-metal or metalloid to those atoms."], "caution": "The crystal's structure or ground state is in some doubt; see the notes after the results.", "structure": {"cell": {"a": 5.182, "b": 10.574, "c": 11.271, "alpha": 65.96, "beta": 77.13, "gamma": 80.7}, "sites": [["C", "2i", 0.053, 0.2041, 0.2969], ["C", "2i", 0.052, 0.1156, 0.2302], ["C", "2i", 0.0903, 0.5343, 0.3653], ["C", "2i", 0.129, 0.9816, 0.7241], ["C", "2i", 0.1507, 0.4024, 0.5926], ["C", "2i", 0.1272, 0.8055, 0.5914], ["C", "2i", 0.2373, 0.4385, 0.4568], ["C", "2i", 0.2781, 0.3983, 0.8455], ["C", "2i", 0.322, 0.9938, 0.6097], ["C", "2i", 0.3209, 0.904, 0.542], ["C", "2i", 0.3702, 0.2977, 0.7913], ["C", "2i", 0.3753, 0.3923, 0.9531], ["C", "2i", 0.3484, 0.814, 0.0421], ["C", "2i", 0.4345, 0.7116, 0.9908], ["C", "2i", 0.4467, 0.8108, 0.1478], ["H", "2i", 0.1302, 0.0514, 0.7726], ["H", "2i", 0.1375, 0.4834, 0.8019], ["H", "2i", 0.2005, 0.2797, 0.2585], ["H", "2i", 0.1977, 0.1268, 0.1418], ["H", "2i", 0.1262, 0.7397, 0.5386], ["H", "2i", 0.1696, 0.5646, 0.2612], ["H", "2i", 0.2021, 0.8968, -0.0005], ["H", "2i", 0.3004, 0.4712, 0.9932], ["H", "2i", 0.4145, 0.232, 0.6412], ["H", "2i", 0.4274, 0.3932, 0.4225], ["H", "2i", 0.3572, 0.7144, 0.9079], ["H", "2i", 0.3758, 0.8892, 0.1892], ["N", "2i", 0.3031, 0.3004, 0.6789], ["N", "2i", 0.5012, 0.0879, 0.5663]], "relaxed_in": "r²SCAN+rVV10", "starting_structure": "a measured one from the Crystallography Open Database"}, "values": {"mean_charges_e": {"C": 0.1, "H": 0.09, "N": -1.31}, "charges_of_unlike_sites_e": {"C1": -0.04, "C2": -0.03, "C3": -0.03, "C4": -0.03, "C5": 0.41, "C6": -0.04, "C7": -0.04, "C8": -0.04, "C9": 0.55, "C10": 0.56, "C11": 0.45, "C12": -0.06, "C13": -0.04, "C14": -0.06, "C15": -0.04, "H1": 0.08, "H2": 0.05, "H3": 0.06, "H4": 0.09, "H5": 0.09, "H6": 0.07, "H7": 0.03, "H8": 0.05, "H9": 0.47, "H10": 0.05, "H11": 0.04, "H12": 0.04, "N1": -1.35, "N2": -1.28}, "mean_basin_volumes_Å3": {"C": 10.8, "H": 6.6, "N": 14.4}}, "ground_state": {"method": "r²SCAN+rVV10", "program": "our DFT code", "energy_above_hull_meV_per_atom": 177, "magnetic_order": "none"}, "notes_on_the_results": {"notes": ["The remaining notes are on the crystal's structure and ground state.", "Its volume ends 7% smaller than in the measured structure from which it began. The calculation leaves out thermal and zero-point expansion.", "In r²SCAN+rVV10, a gap as narrow as this crystal's is often half the real one, or less."]}, "run_times": {"this_property": ["Our DFT code, r²SCAN+rVV10 single point with Bader charges (58 atoms, 84 k-points): 58 s on 16 vCPUs (Intel Xeon)."]}}